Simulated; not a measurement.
{"formula": "Cs2NaTbF6", "space_group": "Fm-3m", "property": "refractive index and optical absorption", "method": {"name": "r²SCAN by independent particles, moved to HSE06's gap, without excitons, local fields, phonons or spin–orbit coupling", "program": "our DFT code", "known_error": "We have no test with 4f electrons held in the core, and in our tests on 54 other crystals with direct gaps over 1.2 eV, it missed the refractive index measured below the gap by 3% on average."}, "notes": ["The 4f electrons of Tb are held in the core, so every transition from or to them is missing, and the real crystal can absorb light below these onsets.", "The onsets rest on HSE06's gap, which is too narrow in such halides, and leave out excitons, which lower a real edge and so take back part of that error. In our tests on five, that gap lay from 1.5 eV under the measured edge of absorption to 0.3 above it.", "The remaining notes are on the crystal's structure and ground state.", "Tb is calculated as trivalent, with its 4f electrons held in the core, so their moment and levels are left out. Its PAW file is pslibrary's, regenerated with an added f projector that was set by agreement with VASP.", "Tb's filled 4f level can really lie above the anions' bands, and narrow the gap greatly.", "The gap in r²SCAN is usually too narrow, unless a real 4f level lies inside it."], "structure": {"cell": {"a": 9.047}, "sites": [["Cs", "8c", 0.25, 0.25, 0.25], ["Na", "4a", 0, 0, 0], ["Tb", "4b", 0.5, 0.5, 0.5], ["F", "24e", 0.2579, 0, 0]], "relaxed_in": "r²SCAN", "starting_structure": "a calculated one from the Materials Project"}, "values": {"refractive_index_at_long_wavelengths": 1.5, "electronic_permittivity": 2.25, "refractive_index_at_589_nm": 1.51, "abbe_number": 88, "onset_of_direct_absorption_at_1_per_μm_eV": 9.24, "onset_above_band_gap_eV": 0.01, "onset_of_direct_absorption_at_10_per_μm_eV": 10.13, "direct_absorption_at_589_nm_per_μm": 0, "efficiency_of_an_ideal_solar_cell_0.5_μm_thick_by_direct_absorption_percent": 0.0}, "ground_state": {"method": "r²SCAN", "program": "our DFT code", "energy_above_hull_meV_per_atom": 0, "magnetic_order_without_4f_moments": "none"}, "notes_on_the_results": {"notes": ["Every transition is moved up by 1.21 eV, which makes the least direct gap 9.22 eV, as in HSE06. That is also its band gap.", "The transition across r²SCAN's least direct gap, at Γ, is allowed: its Kane energy 2|p|²/m is 7.66 eV, as a mean over polarisations. That is summed over the 6 transitions within about 0.03 eV of the lowest.", "Up to 16 eV, the mean ε₂, smoothed by 0.1 eV, has peaks of 3.8 at 10.7 eV and 4.4 at 15.0 eV."]}, "run_times": {"this_property": ["Our DFT code, HSE06 single point with band energies (10 atoms, 3×3×3 k-mesh, bands at 3 k-points): 13 s on 16 vCPUs (AMD EPYC).", "Our DFT code, r²SCAN single point with independent-particle optics (10 atoms, 5×5×5 k-mesh, 91 bands, k·p interpolation between the k-points): 28 s on 4 vCPUs (Intel Xeon).", "Our DFT code, r²SCAN single point with independent-particle optics (10 atoms, 5×5×5 k-mesh, 1 k-point for the optics, 35 empty bands): 14 s on 4 vCPUs (Intel Xeon).", "Together these used 6.3 vCPU-minutes."]}}